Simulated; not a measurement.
{"formula": "Ca2Au3Zn", "space_group": "Pmm2", "property": "Mössbauer parameters", "of": {"nucleus": "197Au"}, "method": {"name": "r²SCAN", "program": "dft", "known_error": "Those of linear gold(I) were 11 to 38% too small, and those of square-planar gold(III) up to 1.9 mm/s off, most of all where the measured one is near zero."}, "notes": ["Spin–orbit coupling is left out, which can move the gradients at and beside Au. In our tests it moved some heavy elements' by next to nothing, and Bi's in Bi₂Se₃ by over half.", "The line was fitted to shifts from −1.47 to +2.45 mm/s, so one outside that range may be further off."], "caution": "The crystal's structure or ground state is in some doubt; see the notes after the results.", "structure": {"cell": {"a": 3.685, "b": 4.536, "c": 8.017}, "sites": [["Ca", "1a", 0, 0, 0], ["Ca", "1b", 0, 0.5, 0.4774], ["Au", "1c", 0.5, 0, 0.3307], ["Au", "1c", 0.5, 0, 0.674], ["Au", "1d", 0.5, 0.5, 0.1326], ["Zn", "1d", 0.5, 0.5, 0.8152]], "relaxed_in": "r²SCAN", "starting_structure": "a calculated one from the Alexandria database"}, "values": {"sites": {"Au1": {"isomer_shift_mm_per_s": null, "quadrupole_splitting_mm_per_s": 2.78, "Vzz_1e21_V_per_m2": 25.9, "asymmetry": 0.29, "Vzz_axis": "along a"}, "Au2": {"isomer_shift_mm_per_s": null, "quadrupole_splitting_mm_per_s": 2.61, "Vzz_1e21_V_per_m2": 24.6, "asymmetry": 0.07, "Vzz_axis": "along a"}, "Au3": {"isomer_shift_mm_per_s": null, "quadrupole_splitting_mm_per_s": 2.52, "Vzz_1e21_V_per_m2": 23.5, "asymmetry": 0.26, "Vzz_axis": "along a"}}}, "ground_state": {"method": "r²SCAN", "program": "dft", "energy_above_hull_meV_per_atom": 23, "magnetic_order": "none"}, "notes_on_the_results": {"notes": ["The parameters are for atoms at rest. Velocities are for the γ ray of 77.3 keV. The splitting has the sign of eQVzz, for the ground level's tabulated quadrupole moment Q of +547 mb (Stone, IAEA, INDC(NDS)-0833, 2021). A site's number counts its element's sites in the structure's order.", "At Au1 the isomer shift comes out as +5.17 mm/s.", "At Au2 the isomer shift comes out as +5.13 mm/s.", "At Au3 the isomer shift comes out as +5.58 mm/s.", "By Löwdin's projections in the DFT code, Au1's d orbitals hold 9.74 electrons, and dxy + dx²−y² − (dxz + dyz)/2 − dz² is −0.03, with z along the axis of Vzz; Au2's d orbitals hold 9.75 electrons, and dxy + dx²−y² − (dxz + dyz)/2 − dz² is −0.04, with z along the axis of Vzz; Au3's d orbitals hold 9.74 electrons, and dxy + dx²−y² − (dxz + dyz)/2 − dz² is −0.03, with z along the axis of Vzz. These counts move charge from anions to cations, so they compare only between sites with like neighbours, and to about 0.03 electron. A positive imbalance makes Vzz more positive, but uneven p orbitals, which aren't counted, often outweigh it.", "The isomer shift is against a source in Pt, from the density at the nucleus by a straight line that is fitted to the measured shifts of 12 sites. It misses those by nearly a fifth of their range, so the shift isn't given as a value.", "The remaining notes are on the crystal's structure and ground state.", "The crystal lies 23 meV per atom above another structure of this formula, one from OQMD in space group Cm."]}, "run_times": {"this_property": ["r²SCAN single point with electric field gradients (6 atoms, 2,912 k-points): 95 s on 4 vCPUs (Intel Xeon).", "r²SCAN single point with electric field gradients on a coarser k-mesh as a check (6 atoms, 1,404 k-points): 78 s on 4 vCPUs (Intel Xeon).", "r²SCAN single point (6 atoms, 660 k-points): 71 s on 4 vCPUs (Intel Xeon).", "Together these used 16 vCPU-minutes."]}}